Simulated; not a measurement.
{"formula": "C6H10Cl6O2", "space_group": "P2_1/c", "property": "spin–orbit splittings at the band edges", "method": {"name": "r²SCAN with spin–orbit coupling", "program": "dft", "known_error": "In our tests on 11 semiconductors with no atom heavier than tellurium, r²SCAN's split-off energies were typically 5% under the measured ones (in Carrier and Wei, arXiv:cond-mat/0403409), while its gaps are usually too narrow, and its spin splittings have had only one test against measurement (Sakano et al., arXiv:1205.3005)."}, "notes": ["The bands, and so the gap, were made self-consistent with spin–orbit coupling, with no atom moved.", "The crystal has an inversion, which with time reversal keeps every level twofold, so no band's spins are split.", "Coordinates of k are in the reciprocal axes of the conventional cell.", "The remaining notes are on the crystal's structure and ground state.", "In a crystal of molecules, the gap in r²SCAN+rVV10 was typically 35 to 45% narrower than by G₀W₀ in our tests."], "structure": {"cell": {"a": 5.827, "b": 9.2, "c": 11.951, "beta": 107.53}, "sites": [["C", "4e", 0.0009, 0.1492, 0.0191], ["C", "4e", 0.1744, 0.5477, 0.4498], ["C", "4e", 0.4506, 0.0341, 0.2993], ["H", "4e", 0.078, 0.691, 0.5701], ["H", "4e", 0.0474, 0.2406, 0.0799], ["H", "4e", 0.1015, 0.5102, 0.3587], ["H", "4e", 0.347, 0.6013, 0.4609], ["H", "4e", 0.4059, 0.0509, 0.2049], ["O", "4e", 0.2215, 0.0757, 0.0263], ["Cl", "4e", 0.2334, 0.5211, 0.1409], ["Cl", "4e", 0.3111, 0.6307, 0.8216], ["Cl", "4e", 0.3381, 0.1831, 0.3608]], "relaxed_in": "r²SCAN+rVV10", "starting_structure": "a measured one from the Crystallography Open Database"}, "values": {"r²SCAN_gap_without_the_coupling_eV": 3.9, "r²SCAN_gap_with_the_coupling_eV": 3.9, "valence_top_at": "zone-boundary point k = (0, 0.5, 0)", "conduction_bottom_at": "zone-boundary point k = (0.5, 0, 0)", "valence_spin_splitting_meV": 0, "valence_spin_splitting_coefficient_α_eV_Å": 0, "conduction_spin_splitting_meV": 0, "conduction_spin_splitting_coefficient_α_eV_Å": 0}, "ground_state": {"method": "r²SCAN+rVV10", "program": "dft", "energy_above_hull_meV_per_atom": 272, "magnetic_order": "none"}, "notes_on_the_results": {"notes": ["Without the coupling, neither edge is a threefold level that lies clear of the other bands, so no split-off energy is given.", "The remaining notes are on the crystal's structure and ground state.", "Its volume ends 8% smaller than in the measured structure from which it began. The calculation leaves out thermal and zero-point expansion."]}, "run_times": {"this_property": ["r²SCAN single point (48 atoms, 16 k-points): 18 s on 4 vCPUs (Intel Xeon).", "r²SCAN single point (48 atoms, 72 k-points): 15 s on 16 vCPUs (AMD EPYC).", "r²SCAN single point with band energies, 2 runs (48 atoms, 16 k-points): 13 s (bands at 29 k-points) and 20 s (bands at 70 k-points) on 16 vCPUs (Intel Xeon).", "r²SCAN+SOC single point with band energies (48 atoms, 16 k-points, with a search for the band edges over many further k-points): 29 s on 16 vCPUs (Intel Xeon).", "Together these used 22 vCPU-minutes."]}}